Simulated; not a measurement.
{"formula": "Sr2In5Sn", "space_group": "I4mm", "property": "plasma frequency and Fermi velocity", "method": {"name": "r²SCAN", "program": "The DFT code and BoltzTraP2 26.3.1", "known_error": "In our tests on 28 metals, its plasma frequencies missed the measured ones by 13% in the median and were mostly too high, most of all in the magnets Fe and FeSn, at 1.7 and 2.6 times the measured."}, "notes": ["BoltzTraP2 interpolated the bands from 219 irreducible k-points. The sums over the Fermi surface are at 300 K, without spin–orbit coupling. The plasma frequency is Drude's, unscreened. All electrons are taken to have one mean free path λ, which isn't calculated. Correlations that make electrons heavier are left out."], "values": {"plasma_frequency_eV": 4.03, "rms_fermi_velocity_1e5_m_per_s": 7.36, "resistivity_times_mean_free_path_1e-16_ohm_m2": 23.9, "lowest_plasma_frequency_eV": 3.88, "highest_plasma_frequency_eV": 4.11, "resistivity_times_mean_free_path_along_best_axis_1e-16_ohm_m2": 23.9, "resistivity_times_mean_free_path_along_worst_axis_1e-16_ohm_m2": 23.9}, "structure": {"cell": {"a": 6.553, "c": 11.15}, "sites": [["Sr", "4b", 0, 0.5, 0], ["In", "2a", 0, 0, 0.0945], ["In", "8c", 0.2284, 0.2284, 0.7479], ["Sn", "2a", 0, 0, 0.4068]], "relaxed_in": "r²SCAN", "starting_structure": "a calculated one from the Alexandria database"}, "ground_state": {"method": "r²SCAN", "program": "dft", "energy_above_hull_meV_per_atom": 54, "magnetic_order": "none"}, "notes_on_the_results": {"notes": ["The plasma frequency is 4.11 eV in the ab plane and 3.88 along c, with a root mean square of 4.03. On their own k-mesh, these sums have 0.34 states per eV and atom at the Fermi level."]}, "run_times": {"this_property": ["r²SCAN single point with band energies, 2 runs (8 atoms, 200 k-points): 29 s (bands at 40 k-points) and 40 s (bands at 84 k-points) on 4 vCPUs (AMD EPYC).", "r²SCAN single point with band energies, 3 runs (8 atoms, 200 k-points): from 18 s (bands at 219 k-points) to 30 s (bands at 320 k-points) on 16 vCPUs (AMD EPYC), summing to 67 s.", "BoltzTraP2, band interpolation and Boltzmann transport, 3 runs (8 atoms): from 7 s (4 bands, 40 irreducible k-points) to 8 s (5 bands, 219 irreducible k-points) on 4 vCPUs (AMD EPYC), summing to 22 s.", "Together these used 24 vCPU-minutes."]}}